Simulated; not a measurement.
{"formula": "Sr2ErPaS6", "space_group": "P2_1/c", "property": "band gap", "method": {"name": "HSE06, without phonons or spin–orbit coupling, but for the values that name the coupling", "program": "our DFT code", "known_error": "In our three tests on gaps that end in an empty f level, HSE06 without spin–orbit coupling lay 0 to 1.1 eV above the measured optical gap."}, "notes": ["Real 4f levels can lie within the gap, and absorb light below it.", "Coordinates of k are in the reciprocal axes of the conventional cell.", "The remaining notes are on the crystal's structure and ground state.", "Few compounds of Pa have been made, so a missing competing phase is likelier than usual.", "Er is calculated as trivalent, with its 4f electrons held in the core, so their moment and levels are left out. Its PAW file is pslibrary's, regenerated with an added f projector that was set by agreement with VASP.", "The ground state's values with spin–orbit coupling are our DFT code's without it, plus the changes that VASP finds in r²SCAN, since our DFT code can't add it with our PAW files that hold 4f electrons in the core."], "caution": "The crystal's structure or ground state is in some doubt; see the notes after the results.", "structure": {"cell": {"a": 6.885, "b": 7.39, "c": 12.145, "beta": 124.14}, "sites": [["Sr", "4e", 0.2215, 0.0814, 0.7487], ["Er", "2a", 0, 0, 0], ["Pa", "2d", 0.5, 0, 0.5], ["S", "4e", 0.1324, 0.1912, 0.4419], ["S", "4e", 0.2552, 0.6969, 0.4398], ["S", "4e", 0.3669, 0.0356, 0.2519]], "relaxed_in": "r²SCAN+rVV10", "starting_structure": "a calculated one from the Alexandria database"}, "values": {"band_gap_eV": 3.2, "gap_type": "direct", "valence_top_at": "zone-boundary point k = (0.5, 0, 0)", "conduction_bottom_at": "zone-boundary point k = (0.5, 0, 0)", "least_direct_gap_eV": 3.2, "band_gap_with_spin_orbit_eV": 2.96, "least_direct_gap_with_spin_orbit_eV": 2.96}, "ground_state": {"method": "r²SCAN+rVV10", "program": "our DFT code", "energy_above_hull_meV_per_atom": 0, "band_gap_eV": 2.28, "band_gap_with_spin_orbit_eV": 2.04, "magnetic_order_without_4f_moments": "none"}, "notes_on_the_results": {"notes": ["The gap with spin–orbit coupling is HSE06's, less the 0.24 eV that the coupling takes from the gap in VASP's r²SCAN on this structure. That is only an estimate, and may be too wide, since VASP's band edges weren't searched for. The least direct gap with it is estimated in the same way. The coupling can't be added in our DFT code, since our PAW files with 4f electrons in the core are only scalar-relativistic.", "The remaining notes are on the crystal's structure and ground state.", "The ground state's band edges weren't searched for again with spin–orbit coupling, so its gap with that may be too wide."]}, "run_times": {"this_property": ["Our DFT code, HSE06 single point with band energies (20 atoms, 24 k-points, bands at 4 k-points): 2.5 min on 32 vCPUs (Intel Xeon)."]}}